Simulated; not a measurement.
{"step": "CH3CCCCH2* + O* → CH3CCCCH* + OH*", "face": "Mo(110)", "about": "Part of a network of reactions for the thermal atomic layer deposition of Mo on itself. The slab was cut from the crystal at rev-vdW-DF2's lattice (a = 3.149 Å), and is 6.7 Å thick, with its lowest 50% of atoms held. In rev-vdW-DF2's tests of this slab with Cl, CO and an adatom, a finer k-mesh than the energies' moved an energy of adsorption by up to 0.03 eV (1.5%), a wider cell (where the site was the same) by 0.02 eV (0.8%), and more held layers by 0.02 eV (0.9%), where the percentages are of those energies' mean size. ", "method": "Plane-wave PAW DFT in our DFT code. rev-vdW-DF2 made the structures and vibrations, from starts that learned potentials proposed, and r²SCAN+rVV10, optB88-vdW and RPBE are single points on those structures. optB88-vdW is close kin to rev-vdW-DF2, so their agreement shows little, and RPBE has no dispersion, so it binds large fragments too weakly. A star marks what is adsorbed. Each fragment is alone in its cell on a clean face, where a film that grows is crowded and rough. Energies are electronic, with no zero-point energy unless they say so. The slab is Mo64, with its lowest 32 atoms held, in a cell of 1.12 nm² by 22.5 Å, with a dipole correction. Its k-mesh is 2×2 shifted for structures and 3×3 for energies, which are extrapolated from a Gaussian smearing of 0.2 eV. Each energy had a search for lower electronic states. rev-vdW-DF2's also tested for a magnet, and the other methods have spin only where it found one. Wavenumbers are with the slab held still, so by the reduced mass the stretch of a bond to one of its atoms is too low, by up to about half where that atom is much the lighter. Reactants and products are each at their lowest found, and apart, from runs that aren't among those timed here. Atoms count as bonded within 1.22 times the sum of their covalent radii plus 0.1 Å, and hollows of different stacking aren't told apart.", "search": "The learned potential PET-MAD began 18 scans and 40 guesses with the bonds half made, and refined the lowest, which it also tried at 24 other places. Another learned potential climbed from 32 copies of the lowest tops. DFT tried 1 of the lowest paths, and a lower one may exist. Moves between sites and conformers are taken to be faster than the step. One calculator jumped between all these structures, which is the likely cause of any warning on its trajectory's energy.", "known_errors": ["Against 15 barriers of small molecules on Ru, Rh, Ir and NiAl, derived from measurements (three are those of functionals that match molecular beams, one of them RPBE), the mean absolute error was 0.41 eV (46% of the mean size) in rev-vdW-DF2, 0.50 (55%) in r²SCAN+rVV10, 0.35 (39%) in optB88-vdW and 0.16 (18%) in RPBE. On average rev-vdW-DF2 put the 7 from the gas 0.56 eV (77%) too low, the 5 splittings on the surface 0.29 eV (31%) too low and the 3 recombinations 0.28 eV (22%) too high. In rev-vdW-DF2, 29 differences between them of over 0.2 eV (0.87 on average) were 58% off, and 86% had the right sign. So rev-vdW-DF2 missed our pass mark (0.2 eV and 25%, with differences under 50% off and 85% right in sign). RPBE met it. Trends between faces are barely tested. No measured case had a halogen, a precursor or a large ligand, or was on Mo or a silicide.", "A random 162 steps were searched again on PET-MAD alone, about three times as hard and from another seed. In rev-vdW-DF2 its top was over 0.1 eV lower (about 14% of a typical barrier) in 24, and that much higher in 11. Only 10 of the lower ones were converged saddles that lead to the products, and those were at most 0.5 eV lower.", "As a test of the program alone, VASP made r²SCAN+rVV10 single points on the same structures for 1099 steps of smaller fragments without spin. Its barriers differed from our DFT code's by a mean 0.004 eV (0.6% of their mean size), and by at most 0.03."], "outcome": "The top is a saddle that was converged on DFT's forces, with a negative curvature along its mode. DFT relaxations from its two sides gave the structures before and after it. Those could stop at 0.05 eV/Å, so either may be a shelf and no true minimum.", "top_above_the_reactants_eV": {"rev-vdW-DF2": 1.23, "r²SCAN+rVV10": 1.2, "optB88-vdW": 1.38, "RPBE": 1.4, "range": "0.20 eV, 15% of their mean size (0.18 eV without RPBE)"}, "reaction_energy_eV": {"rev-vdW-DF2": 0.39, "r²SCAN+rVV10": 0.3, "optB88-vdW": 0.49, "RPBE": 0.55, "range": "0.25 eV, 58% of their mean size (0.19 eV without RPBE)", "signs": "agree"}, "rates": {"about": "By transition-state theory, at kT/h over the highest in free energy of the top and the two sides, with no tunnelling, diffusion or count of equivalent paths. Where two fragments meet, a constant is per site, and is to be multiplied by both coverages. The adsorbate's atoms vibrate harmonically on a rigid slab, with imaginary modes and those under 50 cm⁻¹ raised to that, which understates the entropy of what is loosely bound.", "°C": [200, 300, 400], "forward": {"rev-vdW-DF2_zero_point_change_to_the_top_eV": -0.17, "rev-vdW-DF2_prefactor_over_the_top_at_300_°C_per_s": "4.6e+12", "log10_rate_constant_per_s": {"rev-vdW-DF2": [1.3, 3.3, 4.8], "r²SCAN+rVV10": [1.6, 3.6, 5.0], "optB88-vdW": [-0.3, 2.0, 3.7], "RPBE": [-0.5, 1.8, 3.5], "range": [2.1, 1.8, 1.5], "range_without_RPBE": [1.9, 1.6, 1.3]}}, "backward": {"rev-vdW-DF2_zero_point_change_to_the_top_eV": -0.16, "rev-vdW-DF2_prefactor_over_the_top_at_300_°C_per_s": "7.9e+12", "log10_rate_constant_per_s": {"rev-vdW-DF2": [5.6, 6.9, 7.8], "r²SCAN+rVV10": [5.0, 6.4, 7.4], "optB88-vdW": [5.0, 6.4, 7.4], "RPBE": [5.4, 6.7, 7.7], "range": [0.6, 0.5, 0.4], "range_without_RPBE": [0.6, 0.5, 0.4]}}}, "in_rev-vdW-DF2": {"apart": {"CH3CCCCH2*": "C to 1 Mo; C to 3 Mo (×3)", "O*": "O to 3 Mo", "CH3CCCCH*": "C to 3 Mo (×4)", "OH*": "O to 3 Mo"}, "along_the_path": {"before": {"eV_against_the_top_on_the_structures_mesh": -1.18, "parting_C1–H3_Å": 1.1, "forming_H3–O11_Å": 2.33, "bonded": "C to 2 Mo; C to 3 Mo (×3); O to 3 Mo"}, "top": {"eV_against_the_top_on_the_structures_mesh": 0.0, "parting_C1–H3_Å": 1.52, "forming_H3–O11_Å": 1.26, "bonded": "C to 3 Mo (×4); H to 1 Mo; O to 3 Mo"}, "after": {"eV_against_the_top_on_the_structures_mesh": -0.73, "parting_C1–H3_Å": 2.99, "forming_H3–O11_Å": 0.97, "bonded": "C to 3 Mo (×4); O to 2 Mo"}}, "at_the_top": {"bonds_to_the_slab_Å": {"C1–Mo(s)": [2.29, 2.35, 2.42], "H3–Mo(s)": [2.07], "C4–Mo(s)": [2.2, 2.22, 2.29], "C5–Mo(s)": [2.18, 2.21, 2.36], "C6–Mo(s)": [2.21, 2.29, 2.29], "O11–Mo(s)": [2.1, 2.14, 2.21]}, "own_bonds_Å": {"C1–C4": 1.45, "C4–C5": 1.44, "C5–C6": 1.44, "C6–C7": 1.52, "H3–O11": 1.26}, "bader_charge_e": -2.75, "bader_charges_e": {"C1": -0.61, "C4": -0.51, "C5": -0.52, "C6": -0.53, "C7": 0.03, "O11": -1.13}, "work_function_eV": {"clean": 4.84, "with_it": 4.41}, "d_band_centre_of_the_bonded_atoms_when_clean_eV": -0.21, "largest_move_of_a_slab_atom_Å": 0.18, "wavenumbers_cm-1": "1518i 113 141 193 208 268 292 309 343 355 374 409 427 471 519 575 663 735 886 949 973 1029 1122 1135 1268 1302 1340 1408 1413 2900 2952 2961 2979", "structure_Å": "C1 0.00 0.00 1.71; H2 0.50 0.07 2.69; H3 0.15 -1.51 1.66; C4 -1.11 0.92 1.53; C5 -1.12 2.36 1.52; C6 -2.18 3.33 1.61; C7 -2.83 3.64 2.94; H8 -3.75 4.25 2.82; H9 -3.11 2.71 3.46; H10 -2.13 4.21 3.57; O11 0.74 -2.58 1.39; Mo(s) -1.63 -0.80 0.12; Mo(s) 0.39 1.63 0.07; Mo(s) 1.30 -0.91 0.05; Mo(s) -2.60 1.68 0.06; Mo(s) -0.67 4.20 0.12; Mo(s) -3.42 4.29 0.04; Mo(s) -0.66 -3.41 0.07; Mo(s) 2.14 -3.50 0.06"}}, "run_times": ["a search for a fragment's poses with the learned potential PET-MAD (74 atoms): 326 s on 16 vCPUs (AMD EPYC).", "a search for a step's saddles with the learned potential PET-MAD (75 atoms): 630 s on 16 vCPUs (AMD EPYC).", "rev-vdW-DF2 search for a saddle and its ends in our DFT code, with the learned potential PET-MAD choosing the steps (75 atoms): 544 s on 16 vCPUs (AMD EPYC).", "rev-vdW-DF2 relaxation of a slab in our DFT code (64 atoms): 29 s on 16 vCPUs (AMD EPYC).", "rev-vdW-DF2 single point on a slab in our DFT code, with a search for lower electronic states, 3 runs (64 to 75 atoms): 19 to 379 s each on 16 vCPUs (AMD EPYC).", "r²SCAN+rVV10 single point on a slab in our DFT code, with a search for lower electronic states, 2 runs (64 to 75 atoms): 123 to 204 s each on 16 vCPUs (AMD EPYC).", "optB88-vdW single point on a slab in our DFT code, with a search for lower electronic states, 2 runs (64 to 75 atoms): 37 to 83 s each on 16 vCPUs (AMD EPYC).", "RPBE single point on a slab in our DFT code, with a search for lower electronic states, 2 runs (64 to 75 atoms): 32 to 63 s each on 16 vCPUs (AMD EPYC).", "searches for saddles and their ends with a learned potential, and not DFT (75 atoms): 11 s on one shared H100.", "rev-vdW-DF2 force constants of an adsorbate by finite differences in our DFT code, 2 runs (75 atoms): 572 to 613 s each on 16 vCPUs (AMD EPYC)."]}